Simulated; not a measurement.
{"formula": "SrHfO3", "space_group": "P4/mbm", "property": "spin–orbit splittings at the band edges", "method": {"name": "r²SCAN with spin–orbit coupling", "program": "dft", "known_error": "In our tests on 11 semiconductors with no atom heavier than tellurium, r²SCAN's split-off energies were typically 5% under the measured ones (in Carrier and Wei, arXiv:cond-mat/0403409), while its gaps are usually too narrow, and its spin splittings have had only one test against measurement (Sakano et al., arXiv:1205.3005)."}, "notes": ["The bands, and so the gap, were made self-consistent with spin–orbit coupling, with no atom moved.", "The crystal has an inversion, which with time reversal keeps every level twofold, so no band's spins are split.", "The remaining notes are on the crystal's structure and ground state.", "The gap in r²SCAN is typically 20 to 30% too narrow, by our tests."], "caution": "The crystal's structure or ground state is in some doubt; see the notes after the results.", "values": {"r²SCAN_gap_without_the_coupling_eV": 4.31, "r²SCAN_gap_with_the_coupling_eV": 4.22, "valence_top_at": "Z", "conduction_bottom_at": "Γ", "valence_spin_splitting_meV": 0, "valence_spin_splitting_coefficient_α_eV_Å": 0, "conduction_spin_splitting_meV": 0, "conduction_spin_splitting_coefficient_α_eV_Å": 0}, "measured": ["Measured on SrHfO3 (cubic perovskite, Pm-3m): band gap 6.1 eV."], "structure": {"cell": {"a": 5.748, "c": 4.152}, "sites": [["Sr", "2c", 0, 0.5, 0.5], ["Hf", "2a", 0, 0, 0], ["O", "2b", 0, 0, 0.5], ["O", "4g", 0.1983, 0.6983, 0]], "relaxed_in": "r²SCAN", "starting_structure": "a calculated one from the Materials Project"}, "ground_state": {"method": "r²SCAN", "program": "dft", "energy_above_hull_meV_per_atom": 13, "magnetic_order": "none"}, "notes_on_the_results": {"notes": ["Without the coupling, neither edge is a threefold level that lies clear of the other bands, so no split-off energy is given.", "The remaining notes are on the crystal's structure and ground state.", "The crystal lies 13 meV per atom above another structure of this formula, one from the Materials Project in space group Pnma."]}, "run_times": {"this_property": ["r²SCAN+SOC single point with band energies (10 atoms, 72 k-points, with a search for the band edges over many further k-points): 9 s on 16 vCPUs (AMD EPYC)."]}}